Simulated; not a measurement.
{"what": "the Cl 2p, In 3d and O 1s XPS lines at a defect", "defect": "a vacancy of O", "passivant": "Cl", "place": "2.4 Å into the bixbyite In₂O₃ from interface 1, bixbyite In₂O₃(001) under amorphous Al₂O₃", "stack": "amorphous Al₂O₃ on bixbyite In₂O₃(001)", "model": "The clean cell has 230 atoms and is 10.2 × 10.2 Å in the plane. It repeats 15 Å of bixbyite In₂O₃ and 12 Å of amorphous Al₂O₃, with no vacuum. The periodic stack has 15 Å of bixbyite In₂O₃(001), at its own lattice, and 12 Å of amorphous Al₂O₃, with two abrupt interfaces and no hydrogen. The glass was melted and quenched between the crystal's faces, with springs to keep the crystal whole, on the learned potential NEP89, and then annealed on the learned potential PET-MAD, while a restraint kept the layers from polarising along the normal. This one was chosen from 8 that r²SCAN relaxed, by their energies, gaps, built-in fields and odd coordinations. r²SCAN aged it by keeping whichever of 140 local disturbances lowered it, and relaxed its atoms and its period. It is one model of many possible local structures. The disorder of so small a cell leaves a built-in field of about 0.5 V/nm in the film, in HSE06, which shifts its levels with depth.", "method": "XPS binding energies by ΔSCF in VASP 6.6.1, with plane waves to 420 eV and PAW potentials, in the screened hybrid HSE06, the meta-GGA r²SCAN and the GGA PBEsol, each self-consistent. A binding energy is the total energy with one core electron taken from one atom, less the ground state's, with the atoms held. The valence electrons relax about the hole. The hole is spherical and has no spin, and the other core electrons are frozen, so there are no multiplets, spin–orbit splittings, satellites or widths. The structures were relaxed beforehand in our DFT code's HSE06. The runs have the one k-point (¼, ¼, ¼). The electron leaves the cell, and the hole's periodic images are removed by this study's own solution of Komsa and Pasquarello's model, with the layers' calculated optical permittivities. That leaves a lone hole at its nearest interface, with the thick layer on each side going on for ever, and with any layer of under 8.5 Å between them as it is. No layer has free carriers. The defect has the lowest form that a search found near its site, from starts that were built by rule or proposed by learned potentials. It's named as it was built, and its bonds show what it became. Only a few of the added and near atoms have a hole. Most near ones were picked for a bond to an added atom or for the largest change of their potential in our DFT code, so they aren't typical. Each charge has the spin that a search for lower electronic states found in our DFT code, and keeps it with the hole. Of the charges that stayed at the defect, those given are up to three that HSE06 has lowest as the Fermi level crosses the upper half of the gap of bixbyite In₂O₃, with the one at its top, and the neutral one of a bare O vacancy. None under −4 was tried, and those over +4 only for some impurities and added protons. The defect's own images are removed by that model too, with static permittivities, and its cell is lined up with the clean stack at the far atoms. The PAW files are Al_GW, Cl_GW, In_d and O. VASP's warning from BRMIX comes once, as a charged cell's run starts from neutral atoms' densities, and is harmless there. Where mixing didn't settle, a run went on by direct minimisation, and any error from FEXCP is that first try's.", "known_errors": "Against measurements, this study's HSE06 values (r²SCAN's at metals) were off on average by 0.32 eV (28.4%) in 55 shifts of atoms at interfaces or defects (with the right sign in 50 of the 51 of 0.3 eV or more), 0.33 eV (12.1%) in 16 shifts between layers (with the right sign in 16 of the 16 of 0.3 eV or more) and 0.42 eV (42% of a typical shift of 1 eV) in 38 lines counted from another element's or from a metal's Fermi level. Our marks are 25% with nine right signs in ten for each of the first two groups, and 0.5 eV for the third. By those, the first misses. Without GeO₂'s values, whose miss led us to change Ge's PAW file, the first group was 0.29 eV (26.6%) off, and the first misses. 49 more measured values have no calculated one. A measured peak's assignment to a bonding is itself often inferred, and some were measured on another shell, as Ga's and Ge's 3d. Of the shifts in the first two groups, In's 2 were 0.20 eV (41%) off, too small; O's 12 were 0.50 eV (32.1%) off. As a test of the frozen core, HSE06's shifts between gas molecules were set against all-electron ΔSCF in PySCF: Cl 2p was, on average over 2 shifts, 0.04 eV (4%) too large; In 3d was, in one shift, within 0.01 eV (1%); O 1s was, on average over 15 shifts, 0.02 eV (1%) off. In r²SCAN, a cell of twice the area moved six shifts in three clean stacks by up to 0.04 eV (4% of a shift of 1 eV), and a 4 × 4 mesh of k-points by up to 0.01. A shift between two layers includes this model's interface dipole. Its error can only be judged from the band offsets, which have the functional's own error too. Over this study's defects the size checks average 0.02, 0.03 and 0.07 eV at charges 0, ±1 and ±2 (about 9, 3 and 6% of the initial-state changes), though far-reaching forms have none. At ±3 and ±4, where few have one, the correction for the defect's images averages 0.4 eV (25%). No higher charge has one, so those are the least sure. ", "notes": ["With the defect in charge +1, 7 bonds beyond the defect's own atoms have formed or broken, so the changes include a rearrangement of the stack."], "conventions": "A shift is positive where the binding energy is higher, and counts from a layer's mean line in the clean stack: In 3d and O 1s from that of the bixbyite In₂O₃. A mean line is that of the layer's regular inner atoms, with their mean initial state and the mean screening of up to three of them. A shift's initial-state part is that of the core's Kohn–Sham level in the ground state, and its final-state part is the rest, which comes from how the hole is screened. Each binding energy is calculated as a difference from the same line in a gas, and put on an absolute scale by the measured Cl 2p₃/₂ at 207.22 eV in HCl (as given in Jolly, Lawrence Berkeley Laboratory report LBL-2565, 1974, on an old scale that is probably about 0.2 eV low) and O 1s at 539.9 eV in H₂O (as given in Huang, J. Chem. Theory Comput., 20, 7990, 2024). A shift uses no measured value. The valence edge of bixbyite In₂O₃ is its bulk's, at the layer's middle in the clean stack, in each functional's own bands, and a crystal's includes spin–orbit coupling. Its distance from this cell's last filled level is our DFT code's, with r²SCAN's for PBEsol. A measurement from the Fermi level is higher by that level's height over the edge. An IAO charge is an atom's charge in our DFT code's intrinsic atomic orbitals, in HSE06, without the hole. Atoms keep their numbers in the clean stack. A depth counts from the plane that divides two layers, which an interface's own atoms can lie on either side of. Interface 1 is bixbyite In₂O₃(001) under amorphous Al₂O₃. Interface 2 is bixbyite In₂O₃(001) over amorphous Al₂O₃. Added atoms follow the last. A change is an atom's binding energy with the defect, less its own in the clean stack. Places in Å count from the defect's centre, with z across the layers.", "mean_lines_of_the_clean_stack": [{"line": "In 3d", "layer": "bixbyite In₂O₃", "inner_atoms": 32, "of_which_a_hole_counts_in_the_mean": 3, "shift_eV": "the zero", "In 3d binding energy from the valence edge of bixbyite In₂O₃, less that of gaseous InCl₃ from the vacuum, eV": {"HSE06": -11.67, "r²SCAN": -11.04, "PBEsol": -10.78}, "standard_deviation_of_their_initial_state_shifts_in_PBEsol_eV": 0.08, "slope_of_the_layer's_initial_state_shifts_along_z_in_PBEsol_eV_per_nm": -0.09, "part of the line that is screening by the other layers, in the continuum model, eV": 0.03}, {"line": "O 1s", "layer": "bixbyite In₂O₃", "inner_atoms": 36, "of_which_a_hole_counts_in_the_mean": 3, "shift_eV": "the zero", "O 1s binding energy from the valence edge of bixbyite In₂O₃, eV": {"HSE06": 527.18, "r²SCAN": 527.84, "PBEsol": 528.2}, "standard_deviation_of_their_initial_state_shifts_in_PBEsol_eV": 0.05, "slope_of_the_layer's_initial_state_shifts_along_z_in_PBEsol_eV_per_nm": -0.09, "part of the line that is screening by the other layers, in the continuum model, eV": 0.02}, {"line": "O 1s", "layer": "amorphous Al₂O₃", "inner_atoms": 31, "of_which_a_hole_counts_in_the_mean": 3, "shift_eV": {"HSE06": 1.03, "r²SCAN": 1.11, "PBEsol": 1.05}, "O 1s binding energy from the valence edge of bixbyite In₂O₃, eV": {"HSE06": 528.22, "r²SCAN": 528.95, "PBEsol": 529.25}, "standard_deviation_of_their_initial_state_shifts_in_PBEsol_eV": 0.43, "slope_of_the_layer's_initial_state_shifts_along_z_in_PBEsol_eV_per_nm": -0.27, "part of the line that is screening by the other layers, in the continuum model, eV": -0.06}], "the_same_atoms_in_the_clean_stack": [{"atom": "In39", "place": "3.7 Å into the bixbyite In₂O₃ from interface 1", "bonds_angstrom": {"O102": 2.147, "O66": 2.17, "O83": 2.171, "O100": 2.172, "O70": 2.182, "O87": 2.265}, "iao_charge": 1.23, "In 3d shift, eV": {"HSE06": 0.04, "r²SCAN": 0.05, "PBEsol": 0.05}, "parts_of_PBEsol's_shift_eV": {"initial_state": 0.03, "final_state": 0.02}}, {"atom": "O206", "place": "0.4 Å into the amorphous Al₂O₃ from interface 1", "bonds_angstrom": {"Al143": 1.931, "Al156": 2.106, "In46": 2.126, "In48": 2.282}, "iao_charge": -0.82, "O 1s shift, eV": {"HSE06": 0.42, "r²SCAN": 0.45, "PBEsol": 0.43}, "parts_of_PBEsol's_shift_eV": {"initial_state": -0.04, "final_state": 0.47}}], "with_the_defect": [{"charge": "+1", "net_spin_moment_mu_B": 0, "Fermi levels at which our DFT code's HSE06 has it lowest of the charges that stayed at the defect, in eV over the valence edge of bixbyite In₂O₃ where that layer comes nearest, in a gap of 2.6 eV": [0.0, 2.6], "place": "2.5 Å into the bixbyite In₂O₃ from interface 1", "new_bonds_angstrom": {"In39–Cl231": 2.45, "In40–Cl231": 2.54, "In46–O117": 2.24, "In46–Cl231": 2.79, "In48–Cl231": 2.43, "Al133–O230": 2.1, "Al139–O204": 2.02}, "broken_bonds_angstrom": {"O117–Al121": 2.57, "Al128–O204": 2.8, "Al133–O196": 2.94, "Al156–O206": 2.9}, "atoms_with_a_hole": [{"atom": "Cl231", "which": "added", "place": "2.5 Å into the bixbyite In₂O₃ from interface 1", "bonds_angstrom": {"In48": 2.427, "In39": 2.452, "In40": 2.545, "In46": 2.792}, "iao_charge": -0.09, "Cl 2p₃/₂ binding energy from the valence edge of bixbyite In₂O₃, eV": {"HSE06": 197.11, "r²SCAN": 197.71, "PBEsol": 197.83}}, {"atom": "In39", "which": "bonded to the added Cl", "place": "4.0 Å into the bixbyite In₂O₃ from interface 1", "bonds_angstrom": {"O70": 2.059, "O66": 2.174, "O102": 2.185, "O83": 2.201, "O87": 2.216, "Cl231": 2.452}, "iao_charge": 1.16, "In 3d shift, eV": {"HSE06": 0.56, "r²SCAN": 0.56, "PBEsol": 0.5}, "parts_of_PBEsol's_shift_eV": {"initial_state": 0.57, "final_state": -0.07}, "change_eV": {"HSE06": 0.51, "r²SCAN": 0.5, "PBEsol": 0.45}, "parts_of_PBEsol's_change_eV": {"initial_state": 0.55, "final_state": -0.1}}, {"atom": "O206", "which": "2.9 Å from the defect's centre", "place": "0.1 Å into the amorphous Al₂O₃ from interface 1", "bonds_angstrom": {"Al143": 1.796, "In46": 2.085, "In48": 2.14}, "bond_angles_degrees": [103, 118, 133], "iao_charge": -0.87, "O 1s shift, eV": {"HSE06": 0.11, "r²SCAN": 0.14, "PBEsol": 0.1}, "parts_of_PBEsol's_shift_eV": {"initial_state": -0.43, "final_state": 0.53}, "change_eV": {"HSE06": -0.31, "r²SCAN": -0.32, "PBEsol": -0.33}, "parts_of_PBEsol's_change_eV": {"initial_state": -0.39, "final_state": 0.06}}], "near_atoms_angstrom": {"Cl231": [0.0, 0.0, 0.0], "In48": [0.57, 1.07, 2.11], "In39": [0.7, -1.87, -1.42], "In40": [-2.06, 0.6, -1.37], "O97": [1.58, 2.17, 0.52], "In46": [-1.6, -1.76, 1.46], "O66": [-0.7, -0.75, -2.64], "O206": [-1.11, -0.13, 2.67], "O101": [-2.97, -0.7, 0.12], "O87": [-0.76, -2.97, -0.16], "O81": [-0.77, 2.05, -2.15], "O83": [2.11, -0.39, -2.23], "O102": [2.03, -2.56, 0.17], "O172": [2.14, -0.3, 2.58], "In32": [0.69, 0.82, -3.39], "In37": [0.68, 3.4, -1.1], "In34": [3.23, 1.18, -1.19]}, "PBEsol's initial-state changes of the near atoms' lines, with no hole, eV": {"In48 3d": 0.32, "In39 3d": 0.55, "In40 3d": 0.53, "O97 1s": -0.04, "In46 3d": 0.19, "O66 1s": 0.32, "O206 1s": -0.39, "O101 1s": 0.27, "O87 1s": 0.21, "O81 1s": 0.23, "O83 1s": 0.18, "O102 1s": 0.17, "O172 1s": 0.17, "In32 3d": 0.28, "In37 3d": 0.27, "In34 3d": 0.36}}], "agreement_of_the_functionals_on_the_changes": {"margin": 0.1, "all methods": {"on_each_atom's_sign": {"agree": 2, "disagree": 0}, "on_each_pair's_order": {"agree": 1, "disagree": 0}}, "r²SCAN against HSE06": {"on_each_atom's_sign": {"agree": 2, "disagree": 0}, "on_each_pair's_order": {"agree": 1, "disagree": 0}, "mean_difference": -0.01, "mean_absolute_difference_as_percent_of_the_mean_size": 2.4, "mean_absolute_difference_in_changes_between_atoms_as_percent_of_their_mean_size": 0.0}, "PBEsol against HSE06": {"on_each_atom's_sign": {"agree": 2, "disagree": 0}, "on_each_pair's_order": {"agree": 1, "disagree": 0}, "mean_difference": -0.04, "mean_absolute_difference_as_percent_of_the_mean_size": 9.8, "mean_absolute_difference_in_changes_between_atoms_as_percent_of_their_mean_size": 4.9}}, "median minutes for one hole on 32 CPUs, with each functional starting from the last one's orbitals": {"PBEsol": 3.3, "r²SCAN": 4.1, "HSE06": 20.3}, "run_times": ["single points of the ground state in VASP, in PBEsol, then r²SCAN, then HSE06, 2 runs (230 atoms): 2,340 to 2,770 s each on 32 vCPUs (AMD EPYC, Intel Xeon).", "single points with a core hole in VASP, in PBEsol, then r²SCAN, then HSE06, 14 runs (230 atoms): 1,158 to 2,919 s each on 32 vCPUs (AMD EPYC, Intel Xeon)."]}